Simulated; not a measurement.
{"material": "amorphous Zr₁O₁.₇₁N₀.₁₉ on Si", "family": "amorphous insulators on silicon, germanium and other cubic channels", "design": {"channel": "Si", "host": "Zr", "guest": null, "share": 0.5, "nitrogen": 0.1}, "what": "one periodic stack of amorphous Zr₁O₁.₇₁N₀.₁₉ and Si(001), with two interfaces", "formula": "Zr38N8O80Si88", "method": "A stack is periodic, with two abrupt interfaces on Si(001), and has no native oxide, interlayer, hydrogen or fixed charge. The insulator has just enough extra anions to take the electrons of the faces' cut bonds. The insulator was melted and quenched between the faces by the learned potential PET-MAD, with every mass set to 25 u, under restraints that keep the channel whole, its back bonds free of anions, the anions apart and the film unpolarised. Then r²SCAN relaxed it for up to about eight steps at one k-point, with the channel's inner planes held, and lined up the two sides by the potentials at their atoms. The insulator's edges are medians over 6 cells of the glass alone, which PET-MAD quenched and r²SCAN relaxed. They are from PBE0 with 1/ε∞ of exact exchange, in one snapshot of PET-MAD's zero-point and 300 K vibrations. The channel's edges are HSE06's at r²SCAN's lattice, with the valence edge raised as spin–orbit coupling raises r²SCAN's. The code is our DFT code, but for the channel's lattice and spin–orbit shift and the glass's ε∞, which are VASP's.", "check_against_measurements": {"summary": "This method failed its check, against internal photoemission from one group on 12 channels and photoemission from seven groups on silicon. Between channels, a change in the insulator's conduction edge over the channel's valence edge was 0.68 eV off (root mean square), where 0.5 was allowed and predicting no change gives 0.70. A change of insulator was 0.69 eV off for electrons, against 0.64, and 0.87 for holes, against 0.92. Without silica, both were about twice as far off as predicting no change. Against internal photoemission, the conduction edges of insulators other than silica lay 0.5 eV too low on silicon, on average, and 0.5 eV too high on germanium. Barriers for holes were 0.7 eV too high on average, and Al₂O₃'s and HfO₂'s on silicon 0.9 to 2.3 eV too high. Nine of the alloy channels weren't compared, SiGe among them. The channel's gap, which the barrier for electrons subtracts, is unchecked, as are the density, the permittivity and the bonds.", "properties": {}}, "caveats": ["The potential feels no long-range field, and it sets where the ions near the interface end up, and so the interface's dipole. Melting eight pairs again in r²SCAN moved their mean barriers by up to 0.7 eV, and the standard errors leave that out.", "A stack has a gap if r²SCAN gives it over 0.3 eV at its one k-point. The others are averaged in, and the mean is unsound if they are the majority.", "By our own rule, a cell is partly crystallised if its cations' strongest Bragg peak is over half a perfect crystal's. Glassy ones have 0.15 to 0.4 of it, and some lie between.", "The hybrid's gaps of these glasses can miss those of real films by about 2 eV either way. Silica's is 9.9 eV against a measured 8.9 (Afanas'ev and Stesmans, 2000)."], "why_null": "On silicon, melts by this potential put the conduction edges of Al₂O₃, AlN and ZrO₂ 0.9 to 1.7 eV below those from internal photoemission, so such melts' barriers are left null where the cations are mostly Al or mostly Zr.", "against_photoemission": "This very pair wasn't compared. In the check's ZrO₂ on Si, the insulator's conduction edge over the channel's valence edge is 0.57 eV below the median of 3 series of measurements (whose values span 1.0 eV), and the barrier for holes is 0.30 eV above the median of 3 series of measurements (whose values span 0.6 eV). Nitrogen moves the valence edge, and this design may miss by another amount.", "this_stack": {"electron_barrier_ev": null, "hole_barrier_ev": null, "r2scan_gap_at_one_k_point_ev": 0.3}, "mean_of_all_stacks": {"electron_barrier_ev": null, "hole_barrier_ev": null, "percent_with_a_gap": 90.0}, "partly_crystallised": false, "strongest_bragg_peak_of_the_cations": 0.283, "mean_atom_of_the_channel_faces": {"bonds_to_insulator_anions": 1.938, "bonds_to_insulator_cations": 0.0, "bonds_along_the_face": 0.125, "share_with_under_four_bonds": 0.0}, "largest_force_left_ev_angstrom": 0.299, "quench_ps": 13.8, "structure_from_learned_potential": {"lattice_angstrom": [[10.88, 0.0, 0.0], [0.0, 10.88, 0.0], [0.0, 0.0, 29.568]], "sites_fractional": [["Si", 0.9681, 0.9862, 0.469], ["Si", 0.2588, 0.27, 0.4617], ["Si", 0.9819, 0.4834, 0.461], ["Si", 0.2692, 0.7757, 0.4575], ["Si", 0.4806, 0.9872, 0.4614], ["Si", 0.7722, 0.281, 0.4606], ["Si", 0.471, 0.4723, 0.4601], ["Si", 0.7639, 0.7751, 0.4621], ["Si", 0.1206, 0.3756, 0.4142], ["Si", 0.3708, 0.1286, 0.4162], ["Si", 0.1163, 0.8837, 0.4181], ["Si", 0.3737, 0.6249, 0.4148], ["Si", 0.6243, 0.3786, 0.4145], ["Si", 0.8729, 0.1271, 0.4174], ["Si", 0.6262, 0.882, 0.4151], ["Si", 0.8721, 0.6285, 0.4169], ["Si", 0.9995, 0.2466, 0.3689], ["Si", 0.2465, 0.0014, 0.3697], ["Si", 0.0003, 0.7509, 0.3701], ["Si", 0.2476, 0.5009, 0.3684], ["Si", 0.501, 0.2488, 0.369], ["Si", 0.7506, 0.0046, 0.3687], ["Si", 0.5022, 0.7505, 0.3692], ["Si", 0.749, 0.5044, 0.3688], ["Si", 0.125, 0.125, 0.322], ["Si", 0.375, 0.375, 0.322], ["Si", 0.125, 0.625, 0.322], ["Si", 0.375, 0.875, 0.322], ["Si", 0.625, 0.125, 0.322], ["Si", 0.875, 0.375, 0.322], ["Si", 0.625, 0.625, 0.322], ["Si", 0.875, 0.875, 0.322], ["Si", 0.0, 0.0, 0.276], ["Si", 0.25, 0.25, 0.276], ["Si", 0.0, 0.5, 0.276], ["Si", 0.25, 0.75, 0.276], ["Si", 0.5, 0.0, 0.276], ["Si", 0.75, 0.25, 0.276], ["Si", 0.5, 0.5, 0.276], ["Si", 0.75, 0.75, 0.276], ["Si", 0.125, 0.375, 0.23], ["Si", 0.375, 0.125, 0.23], ["Si", 0.125, 0.875, 0.23], ["Si", 0.375, 0.625, 0.23], ["Si", 0.625, 0.375, 0.23], ["Si", 0.875, 0.125, 0.23], ["Si", 0.625, 0.875, 0.23], ["Si", 0.875, 0.625, 0.23], ["Si", 0.0, 0.25, 0.184], ["Si", 0.25, 0.0, 0.184], ["Si", 0.0, 0.75, 0.184], ["Si", 0.25, 0.5, 0.184], ["Si", 0.5, 0.25, 0.184], ["Si", 0.75, 0.0, 0.184], ["Si", 0.5, 0.75, 0.184], ["Si", 0.75, 0.5, 0.184], ["Si", 0.125, 0.125, 0.138], ["Si", 0.375, 0.375, 0.138], ["Si", 0.125, 0.625, 0.138], ["Si", 0.375, 0.875, 0.138], ["Si", 0.625, 0.125, 0.138], ["Si", 0.875, 0.375, 0.138], ["Si", 0.625, 0.625, 0.138], ["Si", 0.875, 0.875, 0.138], ["Si", 0.0005, 0.9934, 0.0923], ["Si", 0.2516, 0.2523, 0.09], ["Si", 0.9976, 0.5014, 0.089], ["Si", 0.2485, 0.7508, 0.0896], ["Si", 0.501, 0.9948, 0.0922], ["Si", 0.7486, 0.256, 0.092], ["Si", 0.4934, 0.5016, 0.0898], ["Si", 0.7534, 0.7502, 0.0915], ["Si", 0.1275, 0.3793, 0.0418], ["Si", 0.3763, 0.1161, 0.0463], ["Si", 0.1097, 0.8608, 0.0431], ["Si", 0.3738, 0.6307, 0.04], ["Si", 0.6233, 0.3795, 0.0439], ["Si", 0.8736, 0.1229, 0.0502], ["Si", 0.626, 0.8711, 0.0452], ["Si", 0.875, 0.6333, 0.0421], ["Si", 0.0208, 0.2163, 0.0038], ["Si", 0.2273, 0.006, 0.002], ["Si", 0.0112, 0.735, 0.9731], ["Si", 0.2231, 0.5334, 0.9919], ["Si", 0.5249, 0.2198, 0.0011], ["Si", 0.7359, 0.0185, 0.0022], ["Si", 0.5436, 0.7151, 0.9967], ["Si", 0.7049, 0.5472, 0.9994], ["Zr", 0.8922, 0.9384, 0.5704], ["O", 0.9365, 0.3849, 0.7598], ["O", 0.9998, 0.5379, 0.5939], ["O", 0.8663, 0.2261, 0.6847], ["Zr", 0.6185, 0.1473, 0.5567], ["O", 0.5944, 0.3927, 0.6909], ["O", 0.5052, 0.7217, 0.8345], ["O", 0.568, 0.0389, 0.8076], ["O", 0.7282, 0.2546, 0.8224], ["O", 0.2483, 0.2422, 0.7911], ["O", 0.9944, 0.6289, 0.8656], ["Zr", 0.3758, 0.8896, 0.5552], ["N", 0.4502, 0.9266, 0.6167], ["N", 0.263, 0.7835, 0.6828], ["Zr", 0.8696, 0.8528, 0.735], ["O", 0.2633, 0.7249, 0.7737], ["Zr", 0.6012, 0.9951, 0.7404], ["O", 0.0638, 0.578, 0.676], ["Zr", 0.413, 0.7016, 0.6342], ["O", 0.8819, 0.3765, 0.4775], ["O", 0.2297, 0.7395, 0.5086], ["O", 0.7483, 0.9498, 0.6922], ["O", 0.2326, 0.9993, 0.8018], ["Zr", 0.113, 0.5125, 0.8993], ["O", 0.0252, 0.1251, 0.7399], ["Zr", 0.13, 0.3745, 0.785], ["N", 0.8205, 0.502, 0.6555], ["O", 0.0224, 0.7831, 0.5825], ["O", 0.4743, 0.7355, 0.5647], ["O", 0.4548, 0.2751, 0.9574], ["Zr", 0.6787, 0.6575, 0.8031], ["O", 0.238, 0.0106, 0.581], ["Zr", 0.9174, 0.6825, 0.634], ["O", 0.2568, 0.7663, 0.5942], ["O", 0.6749, 0.9554, 0.8873], ["Zr", 0.1354, 0.6368, 0.5547], ["O", 0.5074, 0.0211, 0.5152], ["O", 0.995, 0.8314, 0.6695], ["O", 0.0074, 0.0377, 0.6148], ["Zr", 0.4238, 0.381, 0.7229], ["O", 0.8671, 0.8736, 0.4841], ["O", 0.7676, 0.511, 0.5538], ["O", 0.3762, 0.8789, 0.4742], ["Zr", 0.865, 0.2148, 0.759], ["O", 0.5663, 0.082, 0.6682], ["O", 0.3796, 0.246, 0.685], ["Zr", 0.0474, 0.0319, 0.8114], ["O", 0.1771, 0.3144, 0.8982], ["O", 0.7323, 0.5048, 0.9479], ["O", 0.1318, 0.1193, 0.9906], ["Zr", 0.3607, 0.3357, 0.9054], ["O", 0.0503, 0.8527, 0.9391], ["Zr", 0.0103, 0.2225, 0.8927], ["O", 0.5187, 0.7636, 0.9444], ["O", 0.278, 0.9462, 0.9556], ["Zr", 0.2023, 0.9068, 0.8947], ["O", 0.7761, 0.7811, 0.6052], ["Zr", 0.6417, 0.9086, 0.6353], ["Zr", 0.8648, 0.8727, 0.9041], ["Zr", 0.0554, 0.1692, 0.6741], ["O", 0.8473, 0.0281, 0.7889], ["O", 0.5223, 0.5147, 0.5084], ["O", 0.1147, 0.3376, 0.6926], ["O", 0.4351, 0.4686, 0.8653], ["Zr", 0.6161, 0.6126, 0.5511], ["O", 0.0157, 0.876, 0.8522], ["Zr", 0.3864, 0.1165, 0.8082], ["O", 0.1317, 0.0737, 0.8779], ["O", 0.286, 0.4748, 0.7586], ["O", 0.6904, 0.1656, 0.7384], ["O", 0.8105, 0.9526, 0.9624], ["Zr", 0.8211, 0.5632, 0.8919], ["O", 0.239, 0.5184, 0.5909], ["Zr", 0.73, 0.0809, 0.8403], ["O", 0.4118, 0.0006, 0.744], ["Zr", 0.8411, 0.4036, 0.597], ["O", 0.2022, 0.2236, 0.6217], ["O", 0.2855, 0.4805, 0.9447], ["O", 0.1949, 0.4932, 0.8364], ["O", 0.6835, 0.839, 0.7659], ["O", 0.8803, 0.7113, 0.9444], ["O", 0.7203, 0.5471, 0.7456], ["Zr", 0.1126, 0.1478, 0.5622], ["O", 0.2002, 0.2204, 0.509], ["Zr", 0.6586, 0.5762, 0.6784], ["O", 0.7034, 0.2267, 0.5049], ["O", 0.5602, 0.57, 0.6177], ["Zr", 0.5265, 0.8478, 0.8842], ["N", 0.0548, 0.8739, 0.7623], ["O", 0.3847, 0.9545, 0.8716], ["O", 0.075, 0.5741, 0.7641], ["Zr", 0.3714, 0.1133, 0.6364], ["O", 0.6316, 0.1204, 0.9854], ["N", 0.7257, 0.0141, 0.5832], ["Zr", 0.1263, 0.4193, 0.6288], ["O", 0.7593, 0.7411, 0.867], ["O", 0.5088, 0.5272, 0.7831], ["Zr", 0.076, 0.7247, 0.8122], ["Zr", 0.5723, 0.378, 0.8253], ["O", 0.7081, 0.2702, 0.605], ["O", 0.0543, 0.5468, 0.5026], ["Zr", 0.3585, 0.5979, 0.8184], ["Zr", 0.6775, 0.2325, 0.6727], ["O", 0.0039, 0.2279, 0.8194], ["O", 0.9574, 0.4142, 0.8936], ["N", 0.7073, 0.5065, 0.8426], ["N", 0.9946, 0.0392, 0.5223], ["O", 0.6906, 0.7281, 0.5055], ["O", 0.366, 0.3707, 0.4731], ["O", 0.8876, 0.0714, 0.8794], ["O", 0.1954, 0.0259, 0.6796], ["O", 0.4611, 0.1912, 0.5876], ["O", 0.8192, 0.7038, 0.6947], ["O", 0.8808, 0.6981, 0.78], ["Zr", 0.9069, 0.5518, 0.7315], ["Zr", 0.1481, 0.8816, 0.6341], ["O", 0.2271, 0.7326, 0.862], ["O", 0.4571, 0.2289, 0.86], ["O", 0.3671, 0.5495, 0.6803], ["O", 0.4858, 0.2757, 0.7744], ["N", 0.1069, 0.613, 0.9651], ["Zr", 0.2177, 0.6196, 0.7147], ["Zr", 0.2394, 0.9078, 0.7377], ["O", 0.5655, 0.7533, 0.6724], ["O", 0.9535, 0.2424, 0.9565], ["O", 0.0027, 0.2966, 0.596]]}, "structure_after_r2scan": {"lattice_angstrom": [[10.88, 0.0, 0.0], [0.0, 10.88, 0.0], [0.0, 0.0, 29.568]], "sites_fractional": [["Si", 0.979, 0.9874, 0.4651], ["Si", 0.2734, 0.275, 0.4607], ["Si", 0.98, 0.4817, 0.4586], ["Si", 0.2727, 0.7743, 0.456], ["Si", 0.486, 0.9876, 0.4614], ["Si", 0.7751, 0.2752, 0.4592], ["Si", 0.488, 0.4738, 0.4619], ["Si", 0.7741, 0.7726, 0.4645], ["Si", 0.127, 0.3765, 0.4149], ["Si", 0.3775, 0.1292, 0.4157], ["Si", 0.1223, 0.8821, 0.4161], ["Si", 0.3819, 0.6233, 0.4164], ["Si", 0.6283, 0.376, 0.4138], ["Si", 0.8778, 0.1262, 0.4157], ["Si", 0.6319, 0.879, 0.4174], ["Si", 0.874, 0.6291, 0.4158], ["Si", 0.0035, 0.2494, 0.3685], ["Si", 0.2505, 0.0035, 0.3689], ["Si", 0.0015, 0.7513, 0.3689], ["Si", 0.2518, 0.5029, 0.3688], ["Si", 0.5033, 0.2501, 0.3681], ["Si", 0.7516, 0.0032, 0.3688], ["Si", 0.5047, 0.7517, 0.3697], ["Si", 0.7502, 0.5043, 0.3682], ["Si", 0.125, 0.125, 0.322], ["Si", 0.375, 0.375, 0.322], ["Si", 0.125, 0.625, 0.322], ["Si", 0.375, 0.875, 0.322], ["Si", 0.625, 0.125, 0.322], ["Si", 0.875, 0.375, 0.322], ["Si", 0.625, 0.625, 0.322], ["Si", 0.875, 0.875, 0.322], ["Si", 0.0, 0.0, 0.276], ["Si", 0.25, 0.25, 0.276], ["Si", 0.0, 0.5, 0.276], ["Si", 0.25, 0.75, 0.276], ["Si", 0.5, 0.0, 0.276], ["Si", 0.75, 0.25, 0.276], ["Si", 0.5, 0.5, 0.276], ["Si", 0.75, 0.75, 0.276], ["Si", 0.125, 0.375, 0.23], ["Si", 0.375, 0.125, 0.23], ["Si", 0.125, 0.875, 0.23], ["Si", 0.375, 0.625, 0.23], ["Si", 0.625, 0.375, 0.23], ["Si", 0.875, 0.125, 0.23], ["Si", 0.625, 0.875, 0.23], ["Si", 0.875, 0.625, 0.23], ["Si", 0.0, 0.25, 0.184], ["Si", 0.25, 0.0, 0.184], ["Si", 0.0, 0.75, 0.184], ["Si", 0.25, 0.5, 0.184], ["Si", 0.5, 0.25, 0.184], ["Si", 0.75, 0.0, 0.184], ["Si", 0.5, 0.75, 0.184], ["Si", 0.75, 0.5, 0.184], ["Si", 0.125, 0.125, 0.138], ["Si", 0.375, 0.375, 0.138], ["Si", 0.125, 0.625, 0.138], ["Si", 0.375, 0.875, 0.138], ["Si", 0.625, 0.125, 0.138], ["Si", 0.875, 0.375, 0.138], ["Si", 0.625, 0.625, 0.138], ["Si", 0.875, 0.875, 0.138], ["Si", 0.999, 0.9933, 0.0916], ["Si", 0.2512, 0.2527, 0.0898], ["Si", 0.0068, 0.4955, 0.0891], ["Si", 0.2484, 0.7498, 0.0892], ["Si", 0.5018, 0.9942, 0.0919], ["Si", 0.749, 0.2555, 0.0921], ["Si", 0.4942, 0.5009, 0.0901], ["Si", 0.751, 0.7538, 0.0926], ["Si", 0.1313, 0.378, 0.0384], ["Si", 0.3756, 0.1167, 0.0469], ["Si", 0.1068, 0.8568, 0.0422], ["Si", 0.3766, 0.6305, 0.0403], ["Si", 0.6221, 0.3772, 0.0444], ["Si", 0.8742, 0.1251, 0.0496], ["Si", 0.6281, 0.8716, 0.044], ["Si", 0.8551, 0.608, 0.0504], ["Si", 0.0184, 0.2166, 0.002], ["Si", 0.2263, 0.0078, 0.0038], ["Si", 0.0303, 0.7437, 0.9717], ["Si", 0.2319, 0.5343, 0.9907], ["Si", 0.5242, 0.2182, 0.0012], ["Si", 0.7385, 0.0207, 0.002], ["Si", 0.5466, 0.7131, 0.9978], ["Si", 0.6994, 0.5445, 0.9988], ["Zr", 0.9166, 0.9355, 0.5642], ["O", 0.9403, 0.3693, 0.7558], ["O", 0.0433, 0.5321, 0.6061], ["O", 0.9064, 0.2267, 0.6719], ["Zr", 0.6395, 0.1289, 0.5567], ["O", 0.581, 0.4036, 0.692], ["O", 0.5164, 0.7116, 0.833], ["O", 0.58, 0.0425, 0.8033], ["O", 0.7293, 0.2521, 0.8313], ["O", 0.2878, 0.2525, 0.7685], ["O", 0.0002, 0.6382, 0.8672], ["Zr", 0.3779, 0.8649, 0.5506], ["N", 0.4592, 0.9029, 0.6129], ["N", 0.2646, 0.7797, 0.6828], ["Zr", 0.8793, 0.8488, 0.732], ["O", 0.2628, 0.7269, 0.7741], ["Zr", 0.6122, 0.9888, 0.7369], ["O", 0.0416, 0.6098, 0.6893], ["Zr", 0.4161, 0.6902, 0.631], ["O", 0.88, 0.3762, 0.475], ["O", 0.2316, 0.7431, 0.5079], ["O", 0.7557, 0.9388, 0.69], ["O", 0.2383, 0.0195, 0.7992], ["Zr", 0.1331, 0.5259, 0.8956], ["O", 0.0474, 0.1335, 0.7346], ["Zr", 0.1389, 0.3615, 0.7796], ["N", 0.8342, 0.4907, 0.6629], ["O", 0.0122, 0.7729, 0.58], ["O", 0.4791, 0.7144, 0.5617], ["O", 0.4591, 0.2739, 0.9565], ["Zr", 0.6875, 0.6602, 0.8029], ["O", 0.2585, 0.0006, 0.5789], ["Zr", 0.921, 0.6682, 0.6356], ["O", 0.2541, 0.7522, 0.5931], ["O", 0.6857, 0.9573, 0.884], ["Zr", 0.1371, 0.6246, 0.5517], ["O", 0.5133, 0.0183, 0.5156], ["O", 0.9909, 0.8352, 0.6647], ["O", 0.0309, 0.0316, 0.6094], ["Zr", 0.4271, 0.3625, 0.7331], ["O", 0.8786, 0.8766, 0.4834], ["O", 0.7923, 0.4935, 0.569], ["O", 0.3801, 0.8785, 0.4732], ["Zr", 0.874, 0.2062, 0.7383], ["O", 0.5608, 0.0426, 0.6693], ["O", 0.4248, 0.2286, 0.6836], ["Zr", 0.0534, 0.0348, 0.8101], ["O", 0.1778, 0.3195, 0.9101], ["O", 0.7376, 0.5061, 0.948], ["O", 0.1287, 0.1173, 0.9911], ["Zr", 0.3617, 0.3368, 0.9057], ["O", 0.0614, 0.8579, 0.9364], ["Zr", 0.0234, 0.2332, 0.8923], ["O", 0.5298, 0.7581, 0.9448], ["O", 0.2854, 0.9542, 0.9575], ["Zr", 0.2145, 0.9222, 0.8961], ["O", 0.7469, 0.7255, 0.6115], ["Zr", 0.6495, 0.8856, 0.6342], ["Zr", 0.8739, 0.8766, 0.9053], ["Zr", 0.0876, 0.1772, 0.6689], ["O", 0.8562, 0.0412, 0.7794], ["O", 0.5581, 0.5087, 0.5081], ["O", 0.1447, 0.3475, 0.6888], ["O", 0.4534, 0.4676, 0.8685], ["Zr", 0.6446, 0.6013, 0.557], ["O", 0.0512, 0.877, 0.8514], ["Zr", 0.4018, 0.1209, 0.8031], ["O", 0.1499, 0.0826, 0.8814], ["O", 0.3005, 0.4893, 0.7549], ["O", 0.6935, 0.1693, 0.7222], ["O", 0.8146, 0.962, 0.9602], ["Zr", 0.8339, 0.5629, 0.8933], ["O", 0.2562, 0.4952, 0.5676], ["Zr", 0.7439, 0.0782, 0.8359], ["O", 0.4219, 0.9861, 0.7431], ["Zr", 0.8699, 0.3749, 0.6105], ["O", 0.2411, 0.2168, 0.6188], ["O", 0.3009, 0.4935, 0.9432], ["O", 0.2232, 0.4451, 0.8369], ["O", 0.6984, 0.8393, 0.7668], ["O", 0.8906, 0.7194, 0.9505], ["O", 0.7202, 0.5546, 0.7464], ["Zr", 0.135, 0.1429, 0.5598], ["O", 0.2199, 0.2194, 0.5078], ["Zr", 0.6662, 0.575, 0.6777], ["O", 0.7153, 0.2131, 0.5042], ["O", 0.5543, 0.5573, 0.6196], ["Zr", 0.545, 0.8352, 0.884], ["N", 0.0617, 0.8772, 0.761], ["O", 0.392, 0.9244, 0.8717], ["O", 0.0825, 0.553, 0.7709], ["Zr", 0.3843, 0.0772, 0.6369], ["O", 0.6315, 0.1196, 0.9854], ["N", 0.7411, 0.9869, 0.5812], ["Zr", 0.1951, 0.4105, 0.6222], ["O", 0.7678, 0.7431, 0.8698], ["O", 0.5148, 0.5063, 0.784], ["Zr", 0.0774, 0.7246, 0.8103], ["Zr", 0.5884, 0.3809, 0.8296], ["O", 0.7233, 0.2553, 0.6069], ["O", 0.0427, 0.548, 0.502], ["Zr", 0.3612, 0.583, 0.8189], ["Zr", 0.6108, 0.2332, 0.6634], ["O", 0.0506, 0.2324, 0.8195], ["O", 0.9701, 0.4215, 0.8902], ["N", 0.7231, 0.5103, 0.8424], ["N", 0.0143, 0.0414, 0.518], ["O", 0.7205, 0.7196, 0.5111], ["O", 0.3792, 0.3751, 0.4742], ["O", 0.9111, 0.062, 0.8702], ["O", 0.2158, 0.0203, 0.676], ["O", 0.5028, 0.1796, 0.5996], ["O", 0.8218, 0.7012, 0.6957], ["O", 0.8943, 0.699, 0.7811], ["Zr", 0.9094, 0.5457, 0.7345], ["Zr", 0.1514, 0.8731, 0.6336], ["O", 0.2322, 0.6757, 0.8611], ["O", 0.4363, 0.2214, 0.8585], ["O", 0.3074, 0.5365, 0.6601], ["O", 0.5192, 0.2656, 0.777], ["N", 0.1148, 0.6148, 0.9649], ["Zr", 0.2102, 0.6169, 0.7137], ["Zr", 0.2507, 0.9008, 0.7391], ["O", 0.5568, 0.7403, 0.6755], ["O", 0.9494, 0.2362, 0.9542], ["O", 0.0404, 0.288, 0.5957]]}, "definitions": "The barrier for holes is the channel's valence edge less the insulator's, and that for electrons is the insulator's conduction edge less the channel's. By our own rule, the glass's valence edge passes over one filled level for every 20 anions, which in oxides usually puts it 0.2 to 0.7 eV under the highest, and with nitrogen can put it further. Its conduction edge passes over up to as many empty levels that are spread over fewer than ten atoms.", "run_times": ["r²SCAN and HSE06 on the channel's crystal in our DFT code (8 atoms): 26 s on 16 vCPUs (Intel Xeon).", "melt, quench and vibrations of the glass with PET-MAD, 6 runs (99 atoms): 1,173 to 2,043 s each on 4 vCPUs (AMD EPYC, Intel Xeon).", "r²SCAN relaxation of the glass in our DFT code, 6 runs (99 atoms): 108 to 392 s each on 16 vCPUs (AMD EPYC).", "levels of the glass in our DFT code, once with HSE06 and twice with dielectric-dependent PBE0, 6 runs (99 atoms): 217 to 528 s each on 16 vCPUs (AMD EPYC, Intel Xeon).", "melt and quench of the insulator on the channel with PET-MAD, 10 runs (214 atoms): 862 to 1,355 s each on 16 vCPUs (AMD EPYC, Intel Xeon).", "r²SCAN relaxation of the stack in our DFT code, 10 runs (214 atoms): 119 to 352 s each on 16 vCPUs (AMD EPYC, Intel Xeon)."]}